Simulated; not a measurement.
{"formula": "Li6MnS4", "space_group": "P4_2/nmc", "property": "magnetic ground state among collinear orders", "method": {"name": "r²SCAN", "program": "dft", "known_error": "On insulators without a U in our tests, it told rightly whether a magnet has a net moment or is an antiferromagnet in 124 of 135, missed measured ordered moments by 0.4 μB on average, and gave an order to 9 of 22 that really have none. Its competing phases and elements may have used any of our builds. Put on one zero, their energies agreed within 0.13 meV per atom in nine of ten, but about one magnetic run in fifty ended in another state."}, "notes": ["The moments are spins alone, and a site's is that within a sphere whose radius is about 0.4 of its atom's shortest bond."], "caution": "Some of these results are doubtful; see the notes after them.", "structure": {"origin_choice": 2, "cell": {"a": 8.023, "c": 5.772}, "sites": [["Li", "4d", 0.25, 0.25, 0.2143], ["Li", "8f", 0.5234, 0.4766, 0.25], ["Mn", "2a", 0.75, 0.25, 0.75], ["S", "8g", 0.25, 0.0074, 0.4679]], "relaxed_in": "r²SCAN", "starting_structure": "a calculated one from the Materials Project"}, "values": {"magnetic_order": "antiferromagnetic", "kind_of_order_is_decided_in_this_method": true, "net_moment_μB_per_formula_unit": 0.0, "site_moments_μB": {"Mn": [4.2, -4.2], "S": [0.04, -0.04]}, "list_of_orders": [{"order": "the ground state's order (spins opposed in none of the Mn–Mn pairs at 5.77 Å and half at 6.36 Å)", "energy_meV_per_magnetic_atom": -2.0}, {"order": "spins opposed in all of the Mn–Mn pairs at 5.77 Å and half at 6.36 Å", "energy_meV_per_magnetic_atom": -0.7}, {"order": "parallel spins", "energy_meV_per_magnetic_atom": 0}, {"order": "spins opposed in none of the Mn–Mn pairs at 5.77 Å and all at 6.36 Å", "energy_meV_per_magnetic_atom": 0.2}]}, "ground_state": {"method": "r²SCAN", "program": "dft", "energy_above_hull_meV_per_atom": 11}, "notes_on_the_results": {"notes": ["By their coarse meshes of k-points, the list's energies can be several meV off.", "Learned potentials relaxed some other structures of this formula and put them higher, and DFT didn't calculate them, so one may still be lower.", "Spins are parallel out to 5.77 Å, and opposed in half of the Mn–Mn pairs at 6.36 Å and in all at 8.02 Å. The spins form alternating (110) layers, 5.7 Å apart.", "This is the lowest state found from four collinear starts. The list's distances and energies, per Mn, are from rougher runs with fewer k-points, on the structure relaxed from parallel spins. With the full k-points, and relaxed only where that promised a gain, this state lies 2.0 meV per Mn below parallel spins. Relaxing this order promised next to no gain, so its structure is the one to which the parallel start relaxed.", "Without a U, the gap in r²SCAN of a compound with moments on an open d shell can be several times too narrow."]}}